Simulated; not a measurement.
{"formula": "PdAs4", "space_group": "P2_1/c", "property": "optical response and colour of a metal", "method": {"name": "r²SCAN", "program": "dft", "known_error": "In our tests on 21 metals, its reflectance near 633 nm missed the measured one by 4 percentage points in the median, but by 19 to 28 in copper, TiN and AuAl₂, and in an earlier test by 38 in VN."}, "notes": ["The spectrum is that of independent particles, without local fields or spin–orbit coupling. The free electrons' damping isn't calculated, but taken as 0.1 eV. The transitions between bands are smeared by 0.1 eV, and their lifetimes, which would smooth peaks and dips, are left out.", "A reflectance is a flat surface's at normal incidence, and the colour is that of its mirror reflection in daylight. They and ε are means over polarisations. The film is free-standing and has that mean ε, and the sunlight is AM1.5G. The sphere is far smaller than the wavelength, and a value for a range is a mean over photon energy. The dip is the lowest clear local minimum from 390 to 750 nm, and its place is only rough.", "The lowest plasmon is taken as the first energy at which ε₁ rises through zero with an ε₂ under 2, or under 5 if that zero is sharp. The strongest peak of energy loss can lie far higher. Over 8 eV ε₁ often grazes zero, so the plasmon can be many eV wide, and another zero could have counted. Its energy hasn't been tested against measurement."], "values": {"unscreened_plasma_energy_of_free_electrons_eV": 4.06, "least_unscreened_plasma_energy_over_polarisations_eV": 3.57, "polarisation_of_plasmon_and_onset": "in the direction in which the crystal conducts best", "lowest_plasmon_eV": 18.33, "interband_onset_eV": null, "reflectance_percent": {"450 nm": 44, "550 nm": 43, "633 nm": 42, "650 nm": 42}, "permittivity_at_633_nm": {"ε1": 6.5, "ε2": 13}, "dip_in_reflectance": {"wavelength_nm": 620, "reflectance_percent": 41}, "interband_ε2": {"0.5 eV": 32, "0.75 eV": 20, "1 eV": 19, "1.25 eV": 16, "1.5 eV": 16, "2 eV": 13, "3 eV": 17, "5 eV": 12}, "colour_CIELAB": {"L*": 71, "a*": -1, "b*": -2, "C*": 2}, "sunlight_absorbed_by_an_opaque_piece_percent": 51, "daylight_through_a_10_nm_film_percent": 30, "width_of_hyperbolic_range_eV": 0.0, "absorption_of_a_small_sphere_in_water_um2_per_um3": {"400 to 700 nm": 12, "700 to 1350 nm": 7.2}, "mean_interband_ε2_from_800_to_2500_nm": 20}, "structure": {"cell": {"a": 5.312, "b": 5.268, "c": 7.401, "beta": 100.66}, "sites": [["Pd", "2a", 0, 0, 0], ["As", "4e", 0.213, 0.1872, 0.7481], ["As", "4e", 0.3755, 0.6572, 0.0756]], "relaxed_in": "r²SCAN", "starting_structure": "a calculated one, made by putting other elements into a structure from the Materials Project or the Crystallography Open Database and relaxing it with the learned potential PET-OMat"}, "ground_state": {"method": "r²SCAN", "program": "dft", "energy_above_hull_meV_per_atom": 43, "magnetic_order": "none"}, "notes_on_the_results": {"notes": ["The free electrons' plasma energy is 4.06 eV (4.4 along b, 4.1 along a and 3.6 perpendicular to the ab plane). The plasmon is given for light polarised in the direction in which the crystal conducts best. That polarisation's ε₁ first rises through zero at 1.24 eV, but with an ε₂ of 19 that is too damped to count as a plasmon. The lowest zero that is sharp, or has little loss, is the plasmon at 18.33 eV.", "Up to 8 eV, the mean ε₂ of the transitions between bands has a local peak of 17 at 3.1 eV. For light polarised in the direction in which the crystal conducts best, the ε₂ of the transitions between bands is already over 1 at 0.3 eV, the lowest energy that is looked at, so no onset is given. A clear window, in which it stays under 1 just above the plasmon, is looked for only where the plasmon lies under 5 eV.", "At 633 nm, depending on the polarisation, the reflectance runs from 39 to 43%, a contrast of 4 points.", "The absorption of a small sphere of it in water has no strong, clear peak between 0.5 and 5 eV, but rises to 46 μm² per μm³ by 5 eV. The sphere's plasmon needs ε₁ near −3.5 and a small ε₂.", "From 3.47 eV to 4.77 eV, ε₁ is negative for one polarisation and positive for another, and that is the widest of several such stretches. But to count as hyperbolic it has to be larger in size than ε₂ in both, and no such range is 0.05 eV wide. Within that stretch it comes nearest at 4.40 eV, where ε is −4.2 + 15i at 11° from a and 3.7 + 13i at 21° from c."]}, "run_times": {"this_property": ["r²SCAN single point with independent-particle optics (10 atoms, 280 k-points, 140-point k-mesh for the optics, 149 bands, k·p interpolation between the k-points): 2.1 min on 4 vCPUs (AMD EPYC)."]}}